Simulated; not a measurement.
{"property": "XPS core-level shifts at a defect", "host": "zinc-blende BAs", "formula": "BAs", "space_group": "F-43m", "defect": "As on a site of B", "symbol": "As_B(+2)", "charge": 2, "series": ["Core-level shifts of the host's atoms around native defects in zinc-blende BAs"], "method": "Every value is calculated by DFT, and not measured, in the plane-wave PAW program VASP 6.6.1. The cell has 216 sites, on a lattice from r²SCAN in our DFT code, with one mean-value k-point, a cutoff of 320 eV and the PAW files As_GW and B_GW. The start is the lowest state of this charge in an earlier search of many sites, shapes and spins, in r²SCAN and HSE06. Its relaxation is in the meta-GGA r²SCAN, as a closed shell. That state's bonds, charges and core levels are used to choose at most three atoms, within 5.5 Å of the defect. On that structure, r²SCAN, the screened hybrid HSE06 and the GGA PBEsol give each one's binding energy as the difference of two total energies (ΔSCF), without and with a whole core hole. Its electron leaves the cell, the valence electrons relax, and the atoms and the other core electrons are held. The hole has no spin, and there is no spin–orbit coupling. Such an energy holds a constant of the PAW file, so only its shift is given, from a reference in the same supercell. Our own code aligns each cell with the perfect one by its far atoms' core levels, and takes out the potential of a charged defect's images, as Kumagai and Oba's point charges (Phys. Rev. B 89, 195205) in the crystal's calculated static permittivity. The warm-ups start from neutral atoms' density, which in a charged cell draws a harmless warning from VASP's mixer (BRMIX).", "definitions": "A positive shift is to a higher binding energy. It's that between two peaks of one sample, with one Fermi level, in the limit of few defects. A defect that moves the Fermi level also moves all the peaks together, which isn't counted. A charged defect's own potential is counted, with no screening by free carriers or by a nearby defect of the other sign. The initial-state part is from the Kohn–Sham core level in the ground state, and the screening part is the rest, which is negative where the electrons screen the hole better than at the reference. The final state is the one that an SCF with a closed shell reached, and there are no satellites, widths or intensities. Few atoms lie beside a dilute defect, so a shift doesn't show that its peak could be seen. A small v is a vacancy.", "lab_check": "This method missed its lab check, whose mark was a mean miss of 25%. On 36 shifts of a host's atom with one or two known bonds changed, r²SCAN's mean miss was 0.63 eV, or 56% of the measured shifts' mean size (59% in HSE06 and 52% in PBEsol). Of the 34 that were measured at 0.3 eV or more, it gave 33 the right sign and 1 almost no shift, but it gave the smaller shift of Si–H in silicon the wrong sign. All are lines of O, C, Si, Ge or As, so no metal's line was checked, and none was measured at a lone defect in a bulk crystal. They are of the same bond at a surface, at an interface or in a film, where its strain, screening and charge differ. Our shift was too large in 13 of the 14 where our defect was charged (mostly O–H), and too small in 15 of the 22 where it was neutral. On 6 shifts between two forms of a guest, mostly in heavily doped or implanted samples, r²SCAN's mean miss was 2.55 eV (89%), with every sign right. Most of that miss is from two shifts in SiO₂ between forms of opposite charge, which it made about 2.5 times too large.", "known_error": "In our tests in r²SCAN, a cell about twice as large moved 35 shifts at 16 charged defects by a mean 0.02 eV (1.5% of their mean size) and at most 0.08, and 12 shifts at 6 neutral ones by a mean 0.04 eV (6%) and at most 0.15, at a deep defect in silicon. A cutoff of 600 eV with harder PAW files for the light elements moved 20 shifts by a mean 0.01 eV (0.7%). Like atoms' core levels in the perfect cells differ by up to 0.04 eV, and mostly by under 0.01, so a shift of under 0.1 eV means little. Searching 61 defects again, with three times the random moves, found a lower state at 7 of their 183 stable charges (4%).", "notes": ["With one k-point, atoms that should be alike beside a deep defect in silicon can differ in their places and shifts, and the most shifted of them is the one given. This host has shown the same error.", "This PAW file for As freezes the shallow 3d shell that holds the hole, which can put its shifts off, above all beside O or F. ", "In our test on one pair of gas molecules, the frozen core of this PAW file for B made the B 1s shift 7% larger than all-electron ΔSCF's in PySCF."], "lines": [{"line": "As 3d", "atom": "As1", "which": "part of the defect itself, on no site of As's own or sharing one", "neighbours_in_r²SCAN": "4 As at 2.35 Å", "against": "the line of As in the perfect crystal", "note": "With the hole the far atoms feel only part of the charge that they do of a hole in the perfect crystal (75% in PBEsol). So some charge may have fallen towards that hole, or another final state may lie close by, and this shift is less sure.", "shift_eV": {"r²SCAN": 1.74, "HSE06": 1.81, "PBEsol": 1.61}, "agreement_between_methods": "The three methods agree on the sign. They span 0.20 eV, or 12% of their mean size.", "parts_in_r²SCAN_eV": {"initial_state": 2.14, "screening": -0.4}, "alignment_and_images_included_in_r²SCAN_eV": 0.63, "reference_sites_in_r²SCAN": [{"neighbours": "4 B at 2.07 Å"}]}, {"line": "B 1s", "atom": "B7", "which": "of the B at and around the defect, the one with the largest initial-state shift, which is on or near a site of its own, 3.4 Å from the nearest part of the defect", "neighbours_in_r²SCAN": "4 As at 2.05 to 2.07 Å", "against": "the line of B in the perfect crystal", "shift_eV": {"r²SCAN": 0.86, "HSE06": 0.88, "PBEsol": 0.84}, "agreement_between_methods": "The three methods agree on the sign. They span 0.04 eV, or 5% of their mean size.", "parts_in_r²SCAN_eV": {"initial_state": 0.88, "screening": -0.02}, "alignment_and_images_included_in_r²SCAN_eV": 0.6, "reference_sites_in_r²SCAN": [{"neighbours": "4 As at 2.07 Å"}]}], "structure_in_r²SCAN": {"shape": "One As lies on a 4-fold site of B, with 4 As at 2.35 Å.", "largest_force_eV_per_Å": 0.01, "triplet_above_the_closed_shell_at_this_structure_and_k_point_eV": 1.15, "nearest_and_most_shifted_atoms": {"columns": "atom, x, y and z (Å from the defect's middle), and initial-state shift (eV; As 3d and B 1s) from its own site in the perfect crystal, or for one of the defect's own atoms from its reference", "rows": ["As1 0.000 0.000 0.000 +2.14", "As2 -1.358 -1.358 1.359 +1.55", "As3 1.362 1.362 1.352 +1.55", "As4 -1.352 1.362 -1.362 +1.55", "As5 1.362 -1.352 -1.362 +1.55", "B6 -2.434 -2.434 -0.019 +0.88", "B7 0.019 -2.434 2.434 +0.88", "B8 -2.434 0.019 2.434 +0.88", "B9 -0.012 -2.432 -2.439 +0.87", "B10 -2.432 -0.013 -2.439 +0.87", "B11 2.439 -2.432 0.013 +0.87", "B12 2.439 -0.012 2.432 +0.87", "B13 -2.432 2.440 0.013 +0.87", "B14 -0.013 2.440 2.433 +0.87", "B15 0.023 2.440 -2.440 +0.88", "B16 2.440 0.023 -2.440 +0.88"]}, "primitive_cell_Å": ["2.3922 -2.3922 0.0000", "-2.3922 0.0000 -2.3922", "2.3922 2.3922 0.0000"], "supercell_matrix": [[-3, 0, 3], [-3, 0, -3], [-3, -6, -3]], "nearest_image_Å": 14.4}, "run_times": ["r²SCAN relaxation in VASP, with core levels and a triplet's single point (216 atoms): 315 s on 16 vCPUs (AMD EPYC).", "r²SCAN relaxation of the perfect cell in VASP, with core levels (216 atoms): 388 s on 16 vCPUs (AMD EPYC).", "r²SCAN single point in VASP, and its Bader charges in critic2 (216 atoms): 219 s on 16 vCPUs (Intel Xeon).", "r²SCAN single points without a core hole and with each, in VASP, from a semilocal warm-up, 3 runs (216 atoms): 342 to 486 s each on 16 vCPUs (AMD EPYC, Intel Xeon).", "HSE06 single point without a core hole, in VASP, from a semilocal warm-up, 2 runs (216 atoms): 762 to 787 s each on 16 vCPUs (Intel Xeon).", "HSE06 single point with a core hole, in VASP, from a semilocal warm-up, 4 runs (216 atoms): 546 to 1,016 s each on 16 vCPUs (AMD EPYC, Intel Xeon).", "PBEsol single points without a core hole and with each, in VASP, from a semilocal warm-up, 3 runs (216 atoms): 157 to 280 s each on 16 vCPUs (AMD EPYC, Intel Xeon).", "PBEsol single point without a core hole, in VASP, from a semilocal warm-up (216 atoms): 89 s on 16 vCPUs (AMD EPYC)."]}